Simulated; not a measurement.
{"formula": "Sr3Zn4Al2", "space_group": "C2/m", "property": "orbital make-up of the electronic states", "method": {"name": "r²SCAN, with Löwdin's projections of the states", "program": "our DFT code", "known_error": "In our tests on 61 crystals, our DFT code and VASP agreed within 0.05 eV on a centre and 1 point on a share nine times in ten, but another choice of orbitals often changes a share by 10 to 60% of itself, and typically moves a centre by 0.1 eV, or by 0.3 for an early metal's d and 0.7 for a metal's p."}, "notes": ["Our DFT code projects the states on free atoms' orbitals, made orthogonal by Löwdin's method, and our own script averages over energy, so counts and shares are approximate.", "A shell's centre is the mean energy of the middle 80% of its filled states, over all its element's atoms, and its marks are the means around their 10% and 90% points. Its count includes its share of the bonds, so a formally empty shell has one too.", "In our tests against measurement (in arXiv:1505.05245 and arXiv:2007.11150), r²SCAN put the d states of Zn and Cd 1.6 to 3.2 eV too high.", "Energies are from the Fermi level, and states are counted down to −17 eV. A shell may have gaps between its marks, so its centre is a mean and needn't be a level. Weight in a distant band can pull a mark far out, and the centre too.", "Densities of states are of both spins, and are converged to about 5%, except beside narrow peaks and in dips. Those at the Fermi level are averaged over about 0.1 eV, so beside a steep edge they take in its tail.", "The rest of the states lies in shells that aren't named, such as most elements' outer s, or in no orbital, as between the atoms. Most metals' empty p shells aren't projected on, so their neighbours' counts and shares take in part of that weight.", "The empty d shell of Sr is projected on for the shares, and not for the counts.", "The d shell of Sr is wide enough to take in part of the neighbours' states, so its weight at the Fermi level can be too high."], "structure": {"cell": {"a": 11.683, "b": 4.548, "c": 8.912, "beta": 108.25}, "sites": [["Sr", "2a", 0, 0, 0], ["Sr", "4i", 0.374, 0, 0.3105], ["Zn", "4i", 0.1071, 0, 0.4244], ["Zn", "4i", 0.2735, 0, 0.9335], ["Al", "4i", 0.3305, 0, 0.6695]], "relaxed_in": "r²SCAN", "starting_structure": "a calculated one, made by putting other elements into a structure from the Materials Project or the Crystallography Open Database and relaxing it with the learned potential PET-OMat"}, "values": {"filled_shells": {"Zn 3d": {"electrons_per_atom": 10.0, "centre_eV": -7.22, "lower_mark_eV": -7.5, "upper_mark_eV": -7.0}, "Al 3p": {"electrons_per_atom": 3.3, "centre_eV": -1.73, "lower_mark_eV": -5.1, "upper_mark_eV": -0.3}}, "states_at_the_fermi_level_per_eV_per_atom": 0.51, "mean_states_per_eV_per_atom_in_ranges_from_the_fermi_level": {"−1.5 to 0 eV": 0.55, "−0.3 to 0 eV": 0.67, "0 to 0.3 eV": 0.42, "0 to 1.5 eV": 0.46}, "shares_at_the_fermi_level_percent": {"Sr 4d": 42, "Al 3p": 29, "Zn 3d": 1, "the rest": 29}, "states_at_the_fermi_level_per_eV_per_atom_of_its_element": {"Sr 4d": 0.64, "Zn 3d": 0.008, "Al 3p": 0.67}}, "ground_state": {"method": "r²SCAN", "program": "our DFT code", "energy_above_hull_meV_per_atom": 19, "magnetic_order": "none"}, "notes_on_the_results": {"notes": ["Within 1.5 eV of the Fermi level the density of states, per eV and atom and averaged over about 0.1 eV, is highest (0.71) at −0.25 eV. Within 1.5 eV of the Fermi level it is lowest (0.37) at −1.45 eV."]}, "run_times": {"this_property": ["Our DFT code, r²SCAN single point with density of states, 2 runs (9 atoms, 405 k-points, 2,048-point k-mesh for the density of states): 42 to 44 s each on 16 vCPUs (AMD EPYC).", "Of these, the runs added for the analysis of the shells (methods run: r²SCAN) used 12 vCPU-minutes.", "Of these, the runs added for the analysis of the Fermi level (methods run: r²SCAN) used 11 vCPU-minutes.", "A calculation may also rest on runs that weren't added for it."]}}